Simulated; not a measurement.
{"formula": "Ba2HfSe2S2", "space_group": "I4/mmm", "property": "point defect", "of": {"defect": "interstitial H"}, "method": {"name": "HSE06 supercell at one k-point, with the atoms held where r²SCAN+rVV10 left them after a search in PBEsol, and corrected for its size", "program": "VASP 6.6.1, with our DFT code for the band gap and the permittivities, and pydefect 0.10.1 for the correction", "known_error": "Hydrogen's levels were 0.09 eV from measured ones on average in eight semiconductors."}, "notes": ["Charges from +1 to −1 were calculated, in a supercell of 56 atoms whose images lie 9.9 Å apart. There, at one mean-value k-point, away from Γ, VASP relaxed eleven defect structures with PBEsol, and then, with r²SCAN+rVV10, the best at each charge that the defect held. A relaxation stops, often at its first step in the second functional, once it is predicted to gain under 4 meV more in the first or 8 meV in the second, and that gain is counted. One that runs out of steps may have up to 50 meV left. The size correction (after Kumagai and Oba) uses a static permittivity of 17 to 30 by axis.", "Only its likeliest places were calculated, so a lower one may have been missed. Only the nearest neighbours are listed, so longer bonds may be left out.", "A shallow level's depth isn't the hybrid's own, since the model takes its mass and permittivity from the study in r²SCAN.", "The remaining notes are on the crystal's structure and ground state.", "With spin–orbit coupling a gap in r²SCAN+rVV10 is usually too narrow, so it needn't be nearer the real one than the gap without."], "caution": "Some of these results are doubtful; see the notes after them.", "structure": {"cell": {"a": 4.939, "c": 16.352}, "sites": [["Ba", "4e", 0, 0, 0.3611], ["Hf", "2a", 0, 0, 0], ["Se", "4e", 0, 0, 0.1644], ["S", "4c", 0, 0.5, 0]], "relaxed_in": "r²SCAN+rVV10", "starting_structure": "a calculated one from the Alexandria database"}, "values": {"host_band_gap_eV": 1.41, "stable_charges": [1, 0], "transition_levels": [{"charges": "+1/0", "above_valence_band_eV": 1.41, "below_conduction_band_eV": 0.0, "kind": "shallow donor"}]}, "ground_state": {"method": "r²SCAN+rVV10", "program": "our DFT code", "energy_above_hull_meV_per_atom": 0, "magnetic_order": "none"}, "notes_on_the_results": {"notes": ["VASP then ran HSE06 on two of the defect's structures and on the perfect cell, with the atoms held. Those are the states that were stable in r²SCAN or might become so, and the hybrid hasn't tested any other charge. The valence-band top is the perfect cell's highest level, moved by r²SCAN's step from its k-point to the true top, and the gap of 1.4 eV is HSE06's by our DFT code. These values leave out spin–orbit coupling, which narrows the ground state's gap by 0.11 eV.", "As the Fermi level rises through the gap, the defect's charge goes from +1 to 0. (+1/0) is shallow: no deeper state of its electron was found, and a hydrogen-like model with a calculated band mass of 0.28 free-electron masses binds it by under 0.01 eV. No negative state was found to be stable in the gap.", "Counting from the valence-band top, the study from r²SCAN+rVV10's energies, in the same gap, has (+1/0) shallow, under 0.01 eV from the conduction-band bottom by a hydrogen-like model.", "At a charge of +1, it has 1 Se at 1.49 Å.", "In HSE06 some of the charge is in a band at a charge of 0, so that state is left out.", "These further numbers aren't settled. A state at a charge of 0 isn't counted, since some of the charge is in a band. If it is counted, then by HSE06's own states, at +1 and 0, (+1/0) lies 0.51 eV inside the conduction band. The energy of so spread an electron depends on the cell. At its one k-point, the perfect crystal's lowest empty level lies 0.73 eV above the conduction-band bottom, and the electron gains up to 0.08 eV by exchange with itself.", "The remaining notes are on the crystal's structure and ground state.", "At its size, the gap in r²SCAN+rVV10 is typically 20 to 40% too narrow, by our tests, and can be under half the real one."]}, "run_times": {"this_property": ["Our DFT code, r²SCAN single point, 2 runs (7 atoms): 9 s (75 k-points) and 11 s (243 k-points) on 4 vCPUs (AMD EPYC).", "Our DFT code, r²SCAN single point with band energies, 2 runs (7 atoms, 147 k-points): 10 s (bands at 7 k-points) and 16 s (bands at 65 k-points) on 4 vCPUs (AMD EPYC).", "Our DFT code, HSE06 single point with band energies (7 atoms, 72 k-points, bands at 1 k-point): 33 s on 16 vCPUs (AMD EPYC).", "Our DFT code, r²SCAN single point with band energies (7 atoms, 147 k-points, bands at 4 k-points): 15 s on 4 vCPUs (Intel Xeon).", "Our DFT code, r²SCAN DFPT Γ-point phonons, permittivity and Born charges with their ground state (7 atoms, 147 k-points, further k-points of its own for the field's response): 24 s on 16 vCPUs (AMD EPYC).", "pydefect, finite-size charge corrections, 13 runs: 2 to 4 s each on 4 vCPUs, summing to 29 s.", "Its runs, timed or not, include those on the perfect crystal, and the semilocal search for the defect's structures."]}}